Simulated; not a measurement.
{"formula": "RuB", "space_group": "P-6m2", "property": "surface energy and work function", "of": {"face": "(1 0 -1 0)", "terminations": ["Ru, with B at 0.83 Å beneath it as cut", "B, with Ru at 0.82 Å beneath it as cut"]}, "method": {"name": "r²SCAN on a slab", "program": "dft", "known_error": "In our r²SCAN tests, work functions were 0.2 eV too low on average and up to 0.7 (37 faces of 16 crystals), and five elements' mean surface energies within 21% of measurement; compounds' are untested."}, "notes": ["The surface stress is rough: in our test on one face of a metal, it went from 0.8 to 1.9 N/m with the mesh and the thickness.", "The cut breaks 24.6 Ru–B (2.18 Å) and 24.6 Ru–Ru (2.86 Å) bonds per nm², for the two new faces together.", "The slab's two sides differ, so its energy and stress are their means, and any pair of numbers is in the order of the terminations.", "The slab is bare and stoichiometric. A learned potential (PET-OMat) chose its cut and starting positions, from which r²SCAN relaxed it, with its middle held. A reconstruction may have been missed, and no other thickness was tried."], "caution": "Some of these results are doubtful; see the notes after them.", "values": {"mean_surface_energy_J_per_m2": 2.88, "work_function_eV": [4.69, 5.01], "mean_tensile_surface_stress_averaged_over_directions_N_per_m": 1.8, "outer_atoms_move_out_from_slab_middle_A": [{"Ru": -0.1}, {"B": -0.13}]}, "structure": {"cell": {"a": 2.857, "c": 2.845}, "sites": [["Ru", "1a", 0, 0, 0], ["B", "1d", "1/3", "2/3", 0.5]], "relaxed_in": "r²SCAN", "starting_structure": "a calculated one from the Materials Cloud three-dimensional crystals database, as copied in the data set Massive Atomic Diversity", "slab": {"atoms": 12, "thickness_A": 14.8, "surface_cell": {"a": 2.84, "b": 2.86, "gamma": 90.0}}}, "ground_state": {"method": "r²SCAN", "program": "dft", "energy_above_hull_meV_per_atom": 0, "magnetic_order": "none"}, "notes_on_the_results": {"notes": ["The final run, on a finer mesh than the relaxation's, leaves forces of up to 0.10 eV/Å, so the moves are rough."]}, "run_times": {"this_property": ["The learned potential PET-OMat, screening and relaxations of candidate slabs, 4 runs (at most 112 atoms): from 18 s (1 face) to 1.8 min (12 faces) on 16 vCPUs (AMD EPYC), summing to 3.0 min.", "r²SCAN relaxation in a fixed cell, 5 runs (cell with vacuum): from 18 s (12 atoms, 169 k-points, 4 steps) to 3.5 min (32 atoms, 63 k-points, 7 steps) on 16 vCPUs, summing to 8.0 min.", "r²SCAN single point, 7 runs: from 5 s (2 atoms, 8,303 k-points) to 95 s (4 atoms, 4,900 k-points) on 4 vCPUs (AMD EPYC), summing to 5.2 min.", "r²SCAN single point, 3 runs (cell with vacuum): from 28 s (24 atoms, 209 k-points) to 1.8 min (32 atoms, 140 k-points) on 16 vCPUs, summing to 4.0 min.", "Together these used 4.4 vCPU-hours.", "These runs were for 5 cuts of its faces together."]}}